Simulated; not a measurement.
{"formula": "Ag2ZnGeSe4", "space_group": "I-4", "property": "self-trapping of a carrier as a small polaron", "of": {"carrier": "hole"}, "method": {"name": "r²SCAN supercell at one k-point, searched from several distortions in PBEsol, with the carrier's self-interaction avoided by taking its energy from an orbital of the distorted, neutral cell and its forces from a run with a twentieth of it", "program": "VASP 6.6.1, with our DFT code for the permittivities", "known_error": "In 34 cases in oxides and halides, of which only three were free holes, it agreed with measurement on whether a carrier traps itself."}, "notes": ["A starting distortion around a single atom was calculated for Se and Ag, and for no other element.", "Only a few of the crystal's bonds and sites were distorted, so a trap elsewhere isn't ruled out.", "The remaining notes are on the crystal's structure and ground state.", "r²SCAN puts Cu's and Ag's filled d levels too high, so such a compound's gap is typically 0.6 to 1.1 eV too narrow, and can close."], "structure": {"cell": {"a": 6.005, "c": 11.012}, "sites": [["Ag", "2a", 0, 0, 0], ["Ag", "2c", 0, 0.5, 0.25], ["Zn", "2b", 0, 0, 0.5], ["Ge", "2d", 0, 0.5, 0.75], ["Se", "8g", 0.2171, 0.2576, 0.6261]], "relaxed_in": "r²SCAN", "starting_structure": "a guess, made by putting other elements into another crystal's structure, and relaxing or resizing it with learned potentials"}, "values": {"trapping_energy_eV": 0.0}, "ground_state": {"method": "r²SCAN", "program": "our DFT code", "energy_above_hull_meV_per_atom": 0, "magnetic_order": "none"}, "notes_on_the_results": {"notes": ["The supercell has 48 atoms, and its images lie 11.0 Å apart. In that cell, at one mean-value k-point, away from Γ, VASP relaxed five starting distortions with PBEsol, in which none bound the hole, and then the likeliest of them with r²SCAN. In r²SCAN, at that k-point, the undistorted cell's highest filled orbital is 56% on Se and 38% on Ag, counting only what lies within spheres about the atoms.", "No self-trapped hole was found. From the likeliest starting structure it spread too far to count as localised in both functionals, even when the forces that it exerts on the atoms were artificially increased. So the trapping energy is given as 0. A large polaron, wider than the cell, isn't ruled out."]}, "run_times": {"this_property": ["Our DFT code, r²SCAN single point (8 atoms, 4×4×4 k-mesh): 9 s on 4 vCPUs (AMD EPYC).", "Our DFT code, r²SCAN DFPT Γ-point phonons, permittivity and Born charges with their ground state (8 atoms, 200 k-points, further k-points of its own for the field's response): 1.9 min on 16 vCPUs (AMD EPYC).", "pydefect, finite-size charge corrections: 2 s on 4 vCPUs (Intel Xeon)."]}}